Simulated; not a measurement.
{"formula": "Cu2ZnGeSe4", "space_group": "I-42m", "property": "relaxed structure and ground state", "method": {"name": "vdW-DF-cx", "program": "VASP 6.6.1", "in_general": "The crystal is relaxed with density functional theory in VASP, a plane-wave PAW code, using vdW-DF-cx, a nonlocal van der Waals functional, with spin. DFT starts from a learned potential's guess (PET-MAD or PET-OMat) where that lies near the starting structure, and from the starting structure too where the guess goes far. A few collinear magnetic orders are tried wherever a moment survives, and the relaxation keeps the starting symmetry unless such an order lowers it. All this is at 0 K, for perfectly ordered crystals, without zero-point energy, spin–orbit coupling or a Hubbard U. VASP gives the energies, forces and stresses, and our own optimiser moves the atoms and the cell, with the stress corrected for the finite cutoff."}, "structure": {"cell": {"a": 5.58, "c": 11.171}, "sites": [["Cu", "4d", 0, 0.5, 0.25], ["Zn", "2a", 0, 0, 0], ["Ge", "2b", 0, 0, 0.5], ["Se", "8i", 0.2466, 0.2466, 0.3697]], "relaxed_in": "vdW-DF-cx", "starting_structure": "a calculated one from the Materials Project", "before_relaxation": {"space_group": "I-42m", "cell": {"a": 5.653, "c": 11.291}, "sites": [["Cu", "4d", 0, 0.5, 0.25], ["Zn", "2a", 0, 0, 0], ["Ge", "2b", 0, 0, 0.5], ["Se", "8i", 0.2456, 0.2456, 0.3699]]}}, "values": {"volume_Å3_per_atom": 21.74, "density_g_per_cm3": 5.55, "formation_energy_eV_per_atom": -0.313, "band_gap_eV": 0.0, "magnetic_order": "none"}, "notes_on_the_results": {"notes": ["Relaxed Cu₂ZnGeSe₄: space group I-42m, 8 atoms in the primitive cell, 21.74 Å³ per atom, 5.55 g/cm³", "Neighbours: Cu has 4 Se at 2.38 Å [CuSe₄ tetrahedron]. Zn has 4 Se at 2.47 Å [ZnSe₄ tetrahedron]. Ge has 4 Se at 2.43 Å [GeSe₄ tetrahedron]. Se has 2 Cu at 2.38 Å, 1 Ge at 2.43 Å and 1 Zn at 2.47 Å. The shortest Cu–Cu distance is 3.95 Å, Zn–Ge 3.95 Å, Cu–Zn 3.95 Å and Cu–Ge 3.95 Å.", "Formation energy: −0.313 eV per atom, from fcc Cu (space group Fm-3m), hcp Zn (space group P6_3/mmc), Ge (space group Fd-3m) and trigonal Se (space group P3_121).", "Magnetism: no moments. No lower state came from starting with parallel spins.", "Band gap (vdW-DF-cx): none, or under 0.05 eV, as the valence and conduction bands touch or nearly do. The density of states at the Fermi level, averaged over about 0.1 eV, is under 0.02 per eV per atom."]}, "run_times": {"this_calculation": ["VASP, vdW-DF-cx single point, 4 runs (8 atoms): from 23 s (147 k-points, light settings) to 1.8 min (245 k-points) on 16 vCPUs (AMD EPYC), summing to 4.0 min.", "The learned potential PET-OMat, finite-difference Hessian to precondition DFT's relaxation (8 atoms): 9 s on 4 vCPUs (Intel Xeon).", "VASP, vdW-DF-cx relaxation (8 atoms, 147 k-points, 3 steps): 2.1 min on 16 vCPUs (AMD EPYC).", "VASP, vdW-DF-cx single point with band energies (8 atoms, 245 k-points, bands at 283 k-points): 3.3 min on 16 vCPUs (AMD EPYC).", "Together these used 2.5 vCPU-hours."]}}